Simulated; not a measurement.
{"formula": "C7H5CuN4S", "space_group": "P2_1/c", "property": "relaxed structure and formation energy", "method": {"name": "r²SCAN+rVV10", "program": "dft", "known_error": "On molecular and organic crystals with hydrogen in our tests, none with a Hubbard U, it put 14 formation energies 0.1 eV per atom below their measured enthalpies, and made volumes 5% too small, on average. Its competing phases and elements may have used any of our builds. Put on one zero, their energies agreed within 0.13 meV per atom in nine of ten, but about one magnetic run in fifty ended in another state."}, "notes": ["The hull is built from a list of measured and predicted phases of these elements, in the same method. Most of those were relaxed by a learned potential and then loosely by DFT, which in a few left the potential's cell as it was.", "In our tests the cohesive energies of 22 transition metals missed by 0.4 eV per atom on average, and a compound carries its elements' errors in proportion.", "The formation energy leaves out zero-point energy, which matters with so much hydrogen.", "An organic compound can lie far above the hull and still keep, since its bonds change only over high barriers.", "The groups are judged by their atoms' distances, and leave out bonds to metals.", "A label such as C1 counts that element's sites, in the structure's order.", "The formation energy is relative to fcc Cu, graphite, N₂ molecules, H₂ molecules and orthorhombic S₈.", "Our list of phases has no other structure of this formula, so none was compared.", "r²SCAN+rVV10 puts Cu's and Ag's filled d levels too high, so such a compound's gap is typically 0.6 to 1.1 eV too narrow, and can close."], "values": {"formation_energy_eV_per_atom": 0.11, "energy_above_hull_meV_per_atom": 295, "cohesive_energy_eV_per_atom": 5.0, "band_gap_eV": 1.57, "gap_is_direct": false, "least_direct_gap_eV": 1.59, "density_g_per_cm3": 2.03, "volume_Å3_per_atom": 10.94, "magnetic_order": "none", "covalent_groups_of_non_metals_per_formula_unit": {"C7H5N4S": 1}, "dimensions_of_bonding": 2, "is_polar": false, "nearest_neighbours_Å": {"C–H": 1.08, "N–N": 1.29, "C–N": 1.34, "C–C": 1.39, "C–S": 1.71, "Cu–N": 1.96}, "neighbours": {"Cu": "2 N at 1.96 and 2.00 Å (122° apart) and 2 S at 2.31 and 2.34 Å [CuN₂S₂, with angles of 98 to 122°]", "C1": "2 N at 1.34 and 1.36 Å (106° apart) and 1 S at 1.71 Å", "C2": "2 C at 1.39 Å and 1 N at 1.41 Å", "C3, C4, C5, C6 and C7": "1 H at 1.08 Å and 2 C at 1.39 Å (C–C–C 118 to 121°)", "N1": "1 C at 1.34 Å, 1 N at 1.35 Å (C–N–N 107°) and 1 Cu at 1.96 Å", "N2": "2 N at 1.29 and 1.35 Å (112° apart) and 1 Cu at 2.00 Å", "N3": "2 N at 1.29 and 1.35 Å (106° apart)", "N4": "1 N at 1.35 Å and 2 C at 1.36 and 1.41 Å", "H1, H2, H3, H4 and H5": "1 C at 1.08 Å", "S": "1 C at 1.71 Å and 2 Cu at 2.31 and 2.34 Å"}, "shortest_distances_of_other_pairs_Å": {"Cu–Cu": 3.4}, "lowest_mixture_of_other_formulas": [{"formula": "C3H6N6", "space_group": "P2_1/c", "share_of_atoms": 0.486, "formation_energy_eV_per_atom": -0.23}, {"formula": "C", "share_of_atoms": 0.292}, {"formula": "NH3", "space_group": "P2_13", "share_of_atoms": 0.111, "formation_energy_eV_per_atom": -0.365, "structure_is_from": "the Materials Project"}, {"formula": "CuS", "space_group": "R-3m", "share_of_atoms": 0.111, "formation_energy_eV_per_atom": -0.291, "structure_is_from": "our own calculations"}], "energy_above_that_mixture_meV_per_atom": 295}, "structure": {"cell": {"a": 17.023, "b": 6.369, "c": 7.262, "beta": 90.31}, "sites": [["Cu", "4e", 0.0486, 0.1022, 0.1846], ["C", "4e", 0.1231, 0.5096, 0.3236], ["C", "4e", 0.27, 0.5468, 0.2902], ["C", "4e", 0.2938, 0.1544, 0.7408], ["C", "4e", 0.3231, 0.6961, 0.355], ["C", "4e", 0.373, 0.2049, 0.7562], ["C", "4e", 0.4019, 0.6429, 0.3693], ["C", "4e", 0.427, 0.0572, 0.8195], ["N", "4e", 0.0647, 0.6453, 0.2857], ["N", "4e", 0.098, 0.6801, 0.7168], ["N", "4e", 0.1734, 0.6983, 0.7062], ["N", "4e", 0.1904, 0.6076, 0.2713], ["H", "4e", 0.2513, 0.2667, 0.6889], ["H", "4e", 0.3022, 0.6495, 0.8937], ["H", "4e", 0.3923, 0.1394, 0.2164], ["H", "4e", 0.4435, 0.7579, 0.4211], ["H", "4e", 0.4886, 0.0985, 0.8317], ["S", "4e", 0.1128, 0.2284, 0.9283]], "relaxed_in": "r²SCAN+rVV10", "before_relaxation": {"source": "a measured one from the Crystallography Open Database", "space_group": "P2_1/c", "cell": {"a": 17.344, "b": 6.509, "c": 7.522, "beta": 90.79}, "sites": [["Cu", "4e", 0.0491, 0.1072, 0.1827], ["C", "4e", 0.1228, 0.5137, 0.3289], ["C", "4e", 0.2683, 0.5424, 0.2919], ["C", "4e", 0.29, 0.15, 0.7356], ["C", "4e", 0.321, 0.6849, 0.3604], ["C", "4e", 0.3679, 0.2021, 0.746], ["C", "4e", 0.3985, 0.6293, 0.3689], ["C", "4e", 0.4217, 0.0611, 0.8104], ["N", "4e", 0.065, 0.6446, 0.2904], ["N", "4e", 0.0981, 0.684, 0.7216], ["N", "4e", 0.1724, 0.7016, 0.712], ["N", "4e", 0.189, 0.6072, 0.2772], ["H", "4e", 0.2537, 0.2428, 0.6918], ["H", "4e", 0.3048, 0.6867, 0.8993], ["H", "4e", 0.3839, 0.1684, 0.2097], ["H", "4e", 0.4348, 0.7212, 0.4144], ["H", "4e", 0.4737, 0.0957, 0.8139], ["S", "4e", 0.1131, 0.224, 0.9284]]}}, "measured": ["Measured at an unlisted temperature: a = 17.344 Å, b = 6.509 Å, c = 7.522 Å and β = 90.79° (Zhou et al., Acta Crystallographica C, 2013; COD 2019309). The relaxed volume is 7.3% smaller. In the measured cell, the relaxed fractional coordinates put every atom but H within 0.12 Å of its measured place, and every H within 0.29 Å. A measured place of H is often rough, above all where it was found with X-rays, which hardly see H and put it too near the atom that it is bonded to."], "notes_on_the_results": {"notes": ["DFT reaches this structure both by itself and after a learned potential has taken the relaxation's first steps. No distortion of lower symmetry was looked for, except any that an order of spins or orbitals brings, so the crystal may be unstable against one.", "Its volume ends 7% smaller than in the measured structure from which it began. The calculation leaves out thermal and zero-point expansion.", "Through its 2 N and 2 S, Cu shares corners with 2 Cu (Cu–S–Cu 123°). That count leaves out C.", "The strongest bonds, judged by their lengths, form layers, and the shortest contact between those is H–H at 2.36 Å. Between atoms other than H it is C–C at 3.68 Å.", "The CuS in the mixture lies 8 meV per atom below a measured form, which is in space group P6_3/mmc (COD 9009723).", "No moments survive from a start with parallel spins.", "The band gap is indirect, from a point near k = (0.22, 0.03, 0.12) to a point near k = (0.5, 0.3, 0). At their nearest, the two edges' k-points lie 0.30 Å⁻¹ apart. The least direct gap lies at a point near k = (0.47, 0.24, −0.08). Here k is in the reciprocal axes of the conventional cell."]}, "run_times": {"relaxation_and_ground_state": ["The learned potential PET-MAD, first guess at the structure, which DFT may not use (72 atoms): 42 s on 4 vCPUs (AMD EPYC).", "r²SCAN+rVV10 single point, 2 runs (72 atoms, 12 k-points, spin-polarised): 16 to 20 s each on 16 vCPUs (AMD EPYC).", "r²SCAN+rVV10 relaxation, 3 runs (72 atoms): from 24 s (50 k-points, 2 steps) to 38 s (8 k-points, 11 steps) on 16 vCPUs (AMD EPYC), summing to 97 s.", "r²SCAN+rVV10 single point with band energies, 3 runs (72 atoms, 12 k-points): from 15 s (bands at 17 k-points) to 27 s (bands at 39 k-points) on 16 vCPUs (AMD EPYC), summing to 64 s.", "Together these used 55 vCPU-minutes."]}}